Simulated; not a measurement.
{"formula": "C15H13ClI2N2O3", "space_group": "P-1", "property": "relaxed structure and formation energy", "method": {"name": "r²SCAN+rVV10", "program": "dft", "known_error": "On molecular and organic crystals with hydrogen in our tests, none with a Hubbard U, it put 14 formation energies 0.1 eV per atom below their measured enthalpies, and made volumes 5% too small, on average. Its competing phases and elements may have used any of our builds. Put on one zero, their energies agreed within 0.13 meV per atom in nine of ten, but about one magnetic run in fifty ended in another state."}, "notes": ["The values with spin–orbit coupling rest on a further run, with no atom moved. All the others leave it out.", "The hull is built from a list of measured and predicted phases of these elements, in the same method. Most of those were relaxed by a learned potential and then loosely by DFT, which in a few left the potential's cell as it was.", "The formation energy leaves out zero-point energy, which matters with so much hydrogen, and in our tests those of compounds rich in N–H bonds lay 0.06 to 0.19 eV per atom below their measured enthalpies.", "The cohesive energy is relative to free atoms, and not to free molecules.", "An organic compound can lie far above the hull and still keep, since its bonds change only over high barriers.", "The groups are judged by their atoms' distances, and leave out bonds to metals.", "A label such as C1 counts that element's sites, in the structure's order.", "The formation energy is relative to graphite, H₂ molecules, O₂ molecules, N₂ molecules, solid I₂ and Cl₂ molecules.", "Our list of phases has no other structure of this formula, so none was compared.", "In a crystal of molecules, the gap in r²SCAN+rVV10 was typically 35 to 45% narrower than by G₀W₀ in our tests."], "values": {"formation_energy_eV_per_atom": -0.142, "energy_above_hull_meV_per_atom": 311, "cohesive_energy_eV_per_atom": 4.82, "band_gap_eV": 2.13, "gap_is_direct": false, "least_direct_gap_eV": 2.17, "density_g_per_cm3": 2.22, "volume_Å3_per_atom": 11.61, "magnetic_order": "none", "formation_energy_with_spin_orbit_eV_per_atom": -0.141, "band_gap_with_spin_orbit_eV": 2.12, "least_direct_gap_with_spin_orbit_eV": 2.15, "covalent_groups_of_non_metals_per_formula_unit": {"C14H9ClI2N2O2": 1, "CH4O": 1}, "dimensions_of_bonding": 0, "is_polar": false, "nearest_neighbours_Å": {"H–O": 0.98, "H–N": 1.03, "C–H": 1.08, "C–O": 1.23, "C–N": 1.29, "C–C": 1.38, "C–Cl": 1.74, "C–I": 2.09}, "neighbours": {"C1, C2, C11, C12, C13 and C14": "1 H at 1.08 to 1.09 Å and 2 C at 1.38 to 1.40 Å (C–C–C 119 to 120°)", "C3": "2 C at 1.39 Å (122° apart) and 1 Cl at 1.74 Å", "C4 and C9": "3 C at 1.40 to 1.48 Å", "C5": "1 O at 1.33 Å and 2 C at 1.40 and 1.42 Å", "C6 and C10": "2 C at 1.38 to 1.40 Å (121 to 122° apart) and 1 I at 2.09 Å", "C7": "1 H at 1.09 Å, 1 N at 1.29 Å and 1 C at 1.44 Å (N–C–C 118°)", "C8": "1 O at 1.23 Å, 1 N at 1.37 Å and 1 C at 1.48 Å", "C15": "3 H at 1.09 Å and 1 O at 1.43 Å", "H1, H2, H4, H6, H8, H9, H10, H11, H12 and H13": "1 C at 1.08 to 1.09 Å", "H3": "1 N at 1.03 Å, facing 1 O at 1.89 Å (N–H···O 160°)", "H5": "1 O at 1.01 Å, facing 1 N at 1.61 Å (O–H···N 147°)", "H7": "1 O at 0.98 Å, facing 1 O at 1.79 Å (O–H···O 160°)", "O1 and O2": "1 H at 0.98 to 1.01 Å and 1 C at 1.33 to 1.43 Å", "O3": "1 C at 1.23 Å", "N1": "1 H at 1.03 Å, 1 N at 1.35 Å and 1 C at 1.37 Å (N–N–C 115°)", "N2": "1 C at 1.29 Å and 1 N at 1.35 Å (C–N–N 122°)", "I1 and I2": "1 C at 2.09 Å", "Cl": "1 C at 1.74 Å"}, "lowest_mixture_of_other_formulas": [{"formula": "C", "share_of_atoms": 0.41}, {"formula": "H2O", "space_group": "R-3", "share_of_atoms": 0.208, "formation_energy_eV_per_atom": -1.067, "structure_is_from": "the Materials Project"}, {"formula": "NH4Cl", "space_group": "P-43m", "share_of_atoms": 0.167, "formation_energy_eV_per_atom": -0.706, "structure_is_from": "the Materials Project"}, {"formula": "NH4I3", "space_group": "Pnma", "share_of_atoms": 0.111, "formation_energy_eV_per_atom": -0.387, "structure_is_from": "the Materials Project"}, {"formula": "NH4I", "space_group": "P4/nmm", "share_of_atoms": 0.083, "formation_energy_eV_per_atom": -0.499, "structure_is_from": "the Materials Project"}, {"formula": "CO2", "space_group": "Pa-3", "share_of_atoms": 0.021, "formation_energy_eV_per_atom": -1.384, "structure_is_from": "the Materials Project"}], "energy_above_that_mixture_meV_per_atom": 311}, "structure": {"cell": {"a": 9.247, "b": 8.929, "c": 11.423, "alpha": 96.58, "beta": 112.99, "gamma": 100.45}, "sites": [["C", "2i", 0.0351, 0.0652, 0.2122], ["C", "2i", 0.0617, 0.5766, 0.2333], ["C", "2i", 0.0514, 0.1572, 0.1262], ["C", "2i", 0.087, 0.3874, 0.416], ["C", "2i", 0.0685, 0.6021, 0.671], ["C", "2i", 0.0758, 0.5042, 0.7591], ["C", "2i", 0.1033, 0.2909, 0.5114], ["C", "2i", 0.1713, 0.9535, 0.4093], ["C", "2i", 0.1749, 0.0438, 0.3092], ["C", "2i", 0.2129, 0.5634, 0.3185], ["C", "2i", 0.2264, 0.4719, 0.4101], ["C", "2i", 0.2025, 0.227, 0.1333], ["C", "2i", 0.3279, 0.113, 0.3173], ["C", "2i", 0.3408, 0.2036, 0.2293], ["C", "2i", 0.397, 0.045, 0.8496], ["H", "2i", 0.0515, 0.6493, 0.1622], ["H", "2i", 0.085, 0.985, 0.7959], ["H", "2i", 0.087, 0.111, 0.665], ["H", "2i", 0.2243, 0.2885, 0.5799], ["H", "2i", 0.1724, 0.7398, 0.5981], ["H", "2i", 0.2116, 0.2999, 0.0657], ["H", "2i", 0.3062, 0.0137, 0.6573], ["H", "2i", 0.3437, 0.4621, 0.4777], ["H", "2i", 0.3534, 0.9249, 0.8552], ["H", "2i", 0.3903, 0.1243, 0.9265], ["H", "2i", 0.4344, 0.0947, 0.3933], ["H", "2i", 0.4593, 0.2585, 0.2358], ["H", "2i", 0.4765, 0.9352, 0.1363], ["O", "2i", 0.2053, 0.6803, 0.6704], ["O", "2i", 0.2983, 0.0788, 0.7286], ["O", "2i", 0.2967, 0.9465, 0.4996], ["N", "2i", 0.0229, 0.8767, 0.3992], ["N", "2i", 0.0274, 0.788, 0.4876], ["I", "2i", 0.3022, 0.4739, 0.8777], ["I", "2i", 0.4183, 0.6823, 0.301], ["Cl", "2i", 0.1218, 0.8125, 0.9926]], "relaxed_in": "r²SCAN+rVV10", "before_relaxation": {"source": "a measured one from the Crystallography Open Database", "space_group": "P-1", "cell": {"a": 9.057, "b": 9.478, "c": 11.343, "alpha": 95.6, "beta": 109.72, "gamma": 98.84}, "sites": [["C", "2i", 0.0505, 0.0744, 0.2184], ["C", "2i", 0.0556, 0.559, 0.2343], ["C", "2i", 0.0678, 0.1612, 0.1303], ["C", "2i", 0.0709, 0.3807, 0.4167], ["C", "2i", 0.0785, 0.6145, 0.6746], ["C", "2i", 0.0818, 0.5229, 0.7629], ["C", "2i", 0.0835, 0.2884, 0.515], ["C", "2i", 0.1814, 0.9686, 0.4145], ["C", "2i", 0.1869, 0.0565, 0.3133], ["C", "2i", 0.202, 0.5516, 0.3229], ["C", "2i", 0.2102, 0.4657, 0.4147], ["C", "2i", 0.2157, 0.2269, 0.1357], ["C", "2i", 0.3358, 0.1226, 0.3181], ["C", "2i", 0.3502, 0.2078, 0.2292], ["C", "2i", 0.3937, 0.0714, 0.8566], ["H", "2i", 0.0503, 0.619, 0.1734], ["H", "2i", 0.0505, 0.9708, 0.7862], ["H", "2i", 0.052, 0.114, 0.662], ["H", "2i", 0.1815, 0.2902, 0.5781], ["H", "2i", 0.1986, 0.7403, 0.6191], ["H", "2i", 0.225, 0.2847, 0.0759], ["H", "2i", 0.3001, 0.0482, 0.6805], ["H", "2i", 0.3088, 0.4641, 0.4757], ["H", "2i", 0.3739, 0.97, 0.8612], ["H", "2i", 0.3761, 0.1249, 0.9253], ["H", "2i", 0.4271, 0.1097, 0.3817], ["H", "2i", 0.4509, 0.2522, 0.2328], ["H", "2i", 0.4977, 0.8979, 0.1375], ["O", "2i", 0.2164, 0.6952, 0.6788], ["O", "2i", 0.2879, 0.0968, 0.7392], ["O", "2i", 0.2998, 0.9758, 0.5101], ["N", "2i", 0.0407, 0.8786, 0.3968], ["N", "2i", 0.0434, 0.7942, 0.4885], ["I", "2i", 0.3025, 0.509, 0.894], ["I", "2i", 0.4101, 0.6753, 0.3152], ["Cl", "2i", 0.1021, 0.8146, 0.9895]]}}, "measured": ["Measured at 298 K: a = 9.057 Å, b = 9.478 Å, c = 11.343 Å, α = 95.60°, β = 109.72° and γ = 98.84° (Zeitschrift für Kristallographie - New Crystal Structures 226, 13, 2011; COD 8103090). The relaxed volume is 6.5% smaller. In the measured cell, the relaxed fractional coordinates put the farthest atom 0.43 Å from its measured place."], "notes_on_the_results": {"notes": ["DFT reaches this structure both by itself and after a learned potential has taken the relaxation's first steps. No distortion of lower symmetry was looked for, except any that an order of spins or orbitals brings, so the crystal may be unstable against one.", "Its volume ends 7% smaller than in the measured structure from which it began. The calculation leaves out thermal and zero-point expansion.", "The strongest bonds, judged by their lengths, form separate C₁₄H₉O₂N₂I₂Cl and CH₄O groups, and the shortest contact between those is H–O at 1.79 Å. Between atoms other than H it is O–O at 2.74 Å.", "No moments survive from a start with parallel spins.", "The band gap is indirect, from the zone-boundary point k = (0.5, 0, 0) to the zone-boundary point k = (0.5, 0, −0.5). The least direct gap lies at a point near k = (−0.49, 0.05, 0.31). Here k is in the reciprocal axes of the conventional cell."]}, "run_times": {"relaxation_and_ground_state": ["The learned potential PET-MAD, first guess at the structure, which DFT may not use (72 atoms): 82 s on 4 vCPUs (AMD EPYC).", "r²SCAN+rVV10 single point, 3 runs (72 atoms, 12 k-points): from 17 s to 28 s (both of those: spin-polarised) on 16 vCPUs, summing to 62 s.", "r²SCAN+rVV10 relaxation, 5 runs (72 atoms): from 17 s (12 k-points, 2 steps) to 98 s (12 k-points, 16 steps) on 16 vCPUs (Intel Xeon), summing to 4.0 min.", "r²SCAN+rVV10 single point with band energies, 3 runs (72 atoms, 12 k-points): from 39 s (bands at 45 k-points) to 63 s (bands at 95 k-points) on 16 vCPUs (Intel Xeon), summing to 2.4 min.", "r²SCAN+rVV10+SOC single point with band energies (72 atoms, 12 k-points, bands at 14 k-points): 58 s on 16 vCPUs (Intel Xeon).", "Together these used 2.3 vCPU-hours."]}}